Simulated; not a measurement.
{"formula": "Cu5Au6Ga", "space_group": "P2/m", "property": "optical response and colour of a metal", "method": {"name": "r²SCAN", "program": "dft", "known_error": "In our tests on 21 metals, its reflectance near 633 nm missed the measured one by 4 percentage points in the median, but by 19 to 28 in copper, TiN and AuAl₂, and in an earlier test by 38 in VN."}, "notes": ["The spectrum is that of independent particles, without local fields or spin–orbit coupling. The free electrons' damping isn't calculated, but taken as 0.1 eV. The transitions between bands are smeared by 0.1 eV, and their lifetimes, which would smooth peaks and dips, are left out.", "A reflectance is a flat surface's at normal incidence, and the colour is that of its mirror reflection in daylight. They and ε are means over polarisations. The film is free-standing and has that mean ε, and the sunlight is AM1.5G. The sphere is far smaller than the wavelength, and a value for a range is a mean over photon energy.", "r²SCAN puts the filled d bands of Cu and Au too high, so any transitions from them begin too low, in a true metal by some tenths of an eV.", "The lowest plasmon is taken as the first energy at which ε₁ rises through zero with an ε₂ under 2, or under 5 if that zero is sharp."], "values": {"unscreened_plasma_energy_of_free_electrons_eV": 7.54, "polarisation_of_plasmon_and_onset": "none, as they are those of the mean ε", "lowest_plasmon_eV": null, "interband_onset_eV": null, "reflectance_percent": {"450 nm": 52, "550 nm": 65, "633 nm": 77, "650 nm": 79}, "permittivity_at_633_nm": {"ε1": -12, "ε2": 7.2}, "interband_ε2": {"0.5 eV": 76, "0.75 eV": 50, "1 eV": 22, "1.25 eV": 11, "1.5 eV": 6.4, "2 eV": 6.7, "3 eV": 7.8, "5 eV": 5.1}, "plasmonic_quality_−ε1/ε2_at_633_nm": 1.7, "colour_CIELAB": {"L*": 85, "a*": 3, "b*": 13, "C*": 13}, "sunlight_absorbed_by_an_opaque_piece_percent": 22, "daylight_through_a_10_nm_film_percent": 42, "width_of_hyperbolic_range_eV": 0.0, "absorption_of_a_small_sphere_in_water_um2_per_um3": {"400 to 700 nm": 28, "700 to 1350 nm": 1.6}, "mean_interband_ε2_from_800_to_2500_nm": 29}, "structure": {"cell": {"a": 4.563, "b": 5.776, "c": 7.055, "beta": 107.11}, "sites": [["Cu", "1a", 0, 0, 0], ["Cu", "2m", 0.2659, 0, 0.6628], ["Cu", "2n", 0.2654, 0.5, 0.659], ["Au", "2j", 0.5, 0.2481, 0], ["Au", "4o", 0.2242, 0.2487, 0.3324], ["Ga", "1b", 0, 0.5, 0]], "relaxed_in": "r²SCAN", "starting_structure": "a calculated one from the Alexandria database"}, "ground_state": {"method": "r²SCAN", "program": "dft", "energy_above_hull_meV_per_atom": 13, "magnetic_order": "none"}, "notes_on_the_results": {"notes": ["The mean ε₁ first rises through zero at 7.39 eV, but with an ε₂ of 3.7 that is too damped to count as a plasmon. With such a loss a zero counts only if its width is under a fifth of its energy, and this one's width is more than that energy. The mean ε has no plasmon up to 22 eV.", "Up to 8 eV, the mean ε₂ of the transitions between bands has a local peak of 7.8 at 3.0 eV. It is already over 1 at 0.3 eV, the lowest energy that is looked at, so no onset is given.", "At 633 nm, depending on the polarisation, the reflectance runs from 73 to 81%, a contrast of 8 points.", "The absorption of a small sphere of it in water has no strong, clear peak between 0.5 and 5 eV, but rises to 82 μm² per μm³ by 5 eV. The sphere's plasmon needs ε₁ near −3.5 and a small ε₂.", "From 7.20 eV to 8 eV, the highest that is looked at, ε₁ is negative for one polarisation and positive for another, and that is the widest of several such stretches. But to count as hyperbolic it has to be larger in size than ε₂ in both, and no such range is 0.05 eV wide. Within that stretch it comes nearest at 7.40 eV, where ε is −0.12 + 3.7i at 8° from c and 0.12 + 3.8i along b."]}, "run_times": {"this_property": ["r²SCAN single point with independent-particle optics (12 atoms, 320 k-points, 160-point k-mesh for the optics, 169 bands, k·p interpolation between the k-points): 66 s on 16 vCPUs (AMD EPYC)."]}}